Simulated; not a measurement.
{"formula": "Ag2BeSiSe4", "space_group": "I-4", "property": "surface energy and band edges", "of": {"face": "(1 0 1)", "terminations": ["Se, with Be at 0.37 Å beneath it as cut", "Ag, with Se at 0.62 Å beneath it as cut"]}, "method": {"name": "r²SCAN on a slab", "program": "dft"}, "notes": ["The cut breaks 8.6 Ag–Se (2.65 to 2.67 Å) and 2.9 Be–Se (2.24 Å) bonds per nm², for the two new faces together.", "The slab's two sides differ, so its energy and stress are their means, and any pair of numbers is in the order of the terminations.", "The slab is bare and stoichiometric. A learned potential (PET-OMat) chose its cut.", "The remaining notes are on the crystal's structure and ground state.", "r²SCAN puts Cu's and Ag's filled d levels too high, so such a compound's gap is typically 0.6 to 1.1 eV too narrow, and can close."], "caution": "Some of these results are doubtful; see the notes after them.", "values": {"mean_surface_energy_J_per_m2": null, "ionisation_energy_eV": null, "electron_affinity_eV": null}, "structure": {"cell": {"a": 5.907, "c": 10.243}, "sites": [["Ag", "2a", 0, 0, 0], ["Ag", "2c", 0, 0.5, 0.25], ["Be", "2b", 0, 0, 0.5], ["Si", "2d", 0, 0.5, 0.75], ["Se", "8g", 0.1946, 0.2484, 0.6219]], "relaxed_in": "r²SCAN", "starting_structure": "a calculated one from the Alexandria database", "slab": {"atoms": 32, "thickness_A": 20.5, "surface_cell": {"a": 5.91, "b": 6.61, "gamma": 116.5}}}, "ground_state": {"method": "r²SCAN", "program": "dft", "energy_above_hull_meV_per_atom": 17, "magnetic_order": "none"}, "notes_on_the_results": {"notes": ["As cut, the slab has an electric field inside, from a polar cut or from charge that passes between its sides, and it wasn't relaxed. Another termination of this face needn't have one. Such a field tilts a slab's levels, and makes its energy depend on its thickness. So its figures are unreliable, and none is given as a value."], "on_the_method": {"known_error": "None applies, since it gives no value."}}, "run_times": {"this_property": ["The learned potential PET-OMat, first guess at the structure, which DFT may not use (8 atoms): 16 s on 4 vCPUs (AMD EPYC).", "The learned potential PET-OMat, screening and relaxations of candidate slabs, 4 runs (at most 128 atoms): from 64 s (1 face) to 10 min (14 faces) on 16 vCPUs (AMD EPYC), summing to 15 min.", "r²SCAN single point, 24 runs: from 27 s (48 atoms, 6 k-points, cell with vacuum) to 5.7 min (96 atoms, 30 k-points, cell with vacuum) on 16 vCPUs (AMD EPYC), summing to 39 min.", "r²SCAN single point, 7 runs: from 16 s (8 atoms, 96 k-points) to 29 s (16 atoms, 36 k-points) on 4 vCPUs (AMD EPYC), summing to 2.5 min.", "r²SCAN relaxation in a fixed cell, 4 runs (cell with vacuum): from 67 s (48 atoms, 6 k-points, 7 steps) to 2.0 min (80 atoms, 4 k-points, 9 steps) on 16 vCPUs (AMD EPYC), summing to 6.3 min.", "r²SCAN single point with band energies, 2 runs (cell with vacuum): 3.3 min (80 atoms, 6 k-points, bands at 14 k-points) and 4.3 min (64 atoms, 8 k-points, bands at 22 k-points) on 16 vCPUs (AMD EPYC).", "r²SCAN single point with band energies (8 atoms, 4×4×4 k-mesh, bands at 1 k-point): 10 s on 4 vCPUs (AMD EPYC).", "HSE06 single point with band energies (8 atoms, 4×4×4 k-mesh, bands at 2 k-points): 20 s on 16 vCPUs (AMD EPYC).", "HSE06 single point, 2 runs (48 atoms, cell with vacuum): 59 min (4 k-points) and 65 min (6 k-points) on 16 vCPUs (AMD EPYC).", "Together these used 51 vCPU-hours.", "These runs were for 7 cuts of its faces together."]}}